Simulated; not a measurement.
{"formula": "ErVO4", "space_group": "I4_1/a", "property": "lattice thermal conductivity", "of": {"temperature_K": 600}, "method": {"name": "the phonons' Boltzmann equation with three-phonon, four-phonon and isotope scattering, and wave-like tunnelling between branches, on forces from r²SCAN", "program": "Our DFT code, phono3py 4.13 and FourPhonon 1.3, with our own scripts for the force constants", "known_error": "In our test of r²SCAN near 300 K on 44 crystals that are bonded in three dimensions, it lay typically 13% above single crystals' measured values and 50% above polycrystals', and one in ten was off by a factor of 2."}, "notes": ["The conductivity is a mean over directions, for the perfect lattice as it is at 0 K, whether or not that survives to this temperature.", "The force constants were fitted to the forces in 118 randomly displaced supercells, with Born charges found by perturbation theory in our DFT code with r²SCAN.", "The strongest bonds set the cubic forces' share, which says little of a loosely held atom.", "The carriers' medians are weighted by the heat that each mode carries, and that of the free path needn't be the product of the other two. These medians follow whichever modes still carry the heat, so more scattering can raise them.", "Branches are counted from the lowest at each wavevector.", "The phonons' mesh has 810 wavevectors, and a listed mode's share of the heat is that of all its equivalent wavevectors together. The modes nearest Γ also stand for the longer waves that the mesh misses, so their shares, and those of the lowest frequencies, depend on the mesh.", "Tunnelling between branches is in the conductivity, and is left out of the shares of the heat and of the medians.", "The 4f levels of Er, which scatter phonons and hold heat in a real crystal, are left out.", "Wavevectors q are in the reciprocal axes of the conventional cell.", "Our tests of these vibrations against measurement had no crystal with a partly filled 4f shell in the core.", "The remaining notes are on the crystal's structure and ground state.", "The measured crystal that matches it was made under high pressure, and may be only metastable at normal pressure.", "A real form can lie above another if it is made at high pressure or temperature. DFT can also misrank two forms, as r²SCAN puts rutile above anatase, and hcp Co above bcc.", "Er is calculated as trivalent, with its 4f electrons held in the core, so their moment and levels are left out. Its PAW file is pslibrary's, regenerated with an added f projector that was set by agreement with VASP.", "The gap in r²SCAN is usually too narrow, but the 4f levels that are left out, above all Pr's and Tb's, can really lie inside a wide gap, and make the real one narrower still."], "values": {"conductivity_W_per_m_K": 3.5, "conductivity_by_axis_W_per_m_K": {"a": 3.7, "b": 3.7, "c": 3.1}, "isotopically_pure_conductivity_W_per_m_K": 3.5, "conductivity_in_100_nm_grains_W_per_m_K": 2.9, "conductivity_by_axis_within_one_100_nm_grain_W_per_m_K": {"a": 3.0, "b": 3.0, "c": 2.6}, "frequency_below_which_heat_is_carried_in_100_nm_grains_cm-1": {"50%": 80, "90%": 360}, "percent_of_heat_by_the_lowest_three_branches_in_100_nm_grains": 65, "lattice_thermal_diffusivity_mm2_per_s": 1.1, "isochoric_heat_capacity_MJ_per_m3_K": 3.29, "heat_carriers": {"median_free_path_nm": 14, "median_speed_km_per_s": 2.9, "median_lifetime_ps": 4.0, "percent_of_heat_capacity_that_carries_half_the_heat": 0.86}, "frequency_below_which_heat_is_carried_cm-1": {"50%": 65, "90%": 299}, "percent_of_heat_by_frequency_cm-1": {"0 to 50": 36, "50 to 100": 34, "100 to 150": 9, "150 to 200": 4, "200 to 250": 4, "250 to 300": 3, "300 to 350": 2, "350 to 400": 2, "400 to 450": 2, "over 450": 5}, "percent_of_heat_by_branch": {"1": 25, "2": 26, "3": 22, "4": 2, "5": 2, "6": 2, "7 to 36": 21}, "modes_that_carry_the_most_heat": [{"branch": 3, "at": "q = (1/9, 0, 0)", "equivalent_wavevectors": 4, "frequency_cm-1": 47, "speed_km_per_s": 6.3, "lifetime_ps": 14, "percent_of_heat": 5.5}, {"branch": 2, "at": "q = (1/9, 0, 0)", "equivalent_wavevectors": 4, "frequency_cm-1": 24, "speed_km_per_s": 4.1, "lifetime_ps": 25, "percent_of_heat": 4.2}, {"branch": 3, "at": "q = (1/9, 0, 1/5)", "equivalent_wavevectors": 8, "frequency_cm-1": 57, "speed_km_per_s": 5.8, "lifetime_ps": 6.0, "percent_of_heat": 3.2}, {"branch": 1, "at": "q = (1/9, 0, 1/5)", "equivalent_wavevectors": 8, "frequency_cm-1": 29, "speed_km_per_s": 3.1, "lifetime_ps": 20, "percent_of_heat": 3.1}, {"branch": 2, "at": "q = (1/9, 1/9, 0)", "equivalent_wavevectors": 4, "frequency_cm-1": 32, "speed_km_per_s": 3.8, "lifetime_ps": 23, "percent_of_heat": 2.8}, {"branch": 2, "at": "q = (1/9, 0, 1/5)", "equivalent_wavevectors": 8, "frequency_cm-1": 32, "speed_km_per_s": 3.4, "lifetime_ps": 15, "percent_of_heat": 2.8}, {"branch": 3, "at": "q = (0, 0, 1/5)", "equivalent_wavevectors": 2, "frequency_cm-1": 35, "speed_km_per_s": 5.8, "lifetime_ps": 21, "percent_of_heat": 2.7}, {"branch": 1, "at": "q = (1/9, 1/9, 1/5)", "equivalent_wavevectors": 8, "frequency_cm-1": 35, "speed_km_per_s": 2.9, "lifetime_ps": 15, "percent_of_heat": 1.9}], "heat_capacity_weighted_anharmonic_linewidth_percent_of_frequency": 3.7, "cubic_forces_at_classical_thermal_displacements_percent_of_harmonic": 20, "four_phonon_percent_of_heat_carrying_phonons_scattering": 7, "tunnelling_percent_of_conductivity": 16}, "structure": {"origin_choice": 2, "cell": {"a": 4.989, "c": 11.062}, "sites": [["Er", "4a", 0, 0.25, 0.125], ["V", "4b", 0, 0.25, 0.625], ["O", "16f", 0.1478, 0.0052, 0.294]], "relaxed_in": "r²SCAN", "starting_structure": "a measured one from the Crystallography Open Database"}, "ground_state": {"method": "r²SCAN", "program": "our DFT code", "energy_above_hull_meV_per_atom": 22, "magnetic_order_without_4f_moments": "none"}, "notes_on_the_results": {"notes": ["The conductivity would be 6% higher without four-phonon scattering, and unchanged in the relaxation-time approximation.", "Our own correction for the longest sound waves, which phono3py's mesh samples poorly, gives 11% of the conductivity.", "The grains' walls are taken to scatter every phonon. The conductivity in grains includes 0.56 W/(m K) of tunnelling, which was calculated again with the walls' scattering added to the modes' widths. The values by axis within one grain include tunnelling.", "Tunnelling isn't calculated again for the mean values without four-phonon scattering and with one isotope of each element, but is held at 0.56 W/(m K).", "By the fitted force constants, the lowest optical mode at Γ is 117 cm⁻¹, moving the atoms mostly perpendicular to c, with 96% of its kinetic energy on Er; and the lowest mode of the waves that double the cell, at the zone-boundary point q = (0, 0, 1), is 76 cm⁻¹, moving the atoms mostly perpendicular to c, with 73% of its kinetic energy on Er, 14% on V and 13% on O. A mode can be low because its atoms are heavy, so these shares needn't show which atom is held most loosely.", "A separate calculation of its harmonic spectrum, by frozen waves, found no imaginary mode at its own wavevectors.", "The remaining notes are on the crystal's structure and ground state.", "The crystal lies 22 meV per atom above another structure of this formula, a measured one (COD 1527109) in space group I4_1/amd."]}, "run_times": {"this_property": ["Drawing of randomly displaced supercells: 2 s on 4 vCPUs (Intel Xeon).", "Our DFT code, r²SCAN single point, 24 runs (60 atoms): from 7 s to 13 s (both of those: 2×2×2 k-mesh) on 16 vCPUs (AMD EPYC), summing to 4.0 min.", "Our DFT code, r²SCAN single point, 98 runs: from 6 s (48 atoms, 4 k-points) to 28 s (60 atoms, 6 k-points) on 4 vCPUs (AMD EPYC), summing to 26 min.", "Our DFT code, r²SCAN DFPT permittivity and Born charges with their ground state (12 atoms, 75 k-points): 25 s on 16 vCPUs (AMD EPYC).", "phono3py and FourPhonon, phonon Boltzmann transport with three-phonon scattering and randomly sampled four-phonon processes, after a fit of force constants to given forces (12 atoms, 810 three-phonon q-points): 3.7 min on 16 vCPUs (Intel Xeon).", "Together these used 3.9 vCPU-hours."]}}